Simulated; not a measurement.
{"formula": "HoAuSn", "space_group": "F-43m", "property": "Seebeck coefficient against doping and temperature", "of": {"carriers": "electrons"}, "method": {"name": "Boltzmann equation at a constant relaxation time, on HSE06's bands without spin–orbit coupling, as our own script fitted them to its levels and r²SCAN's", "program": "Our DFT code and BoltzTraP2 26.3.1", "known_error": "In our tests on five undoped semimetals at 300 K, it had the wrong sign in two, and missed the measured coefficients by 8 to 79 μV/K, while it gave another, Fe₂VAl, a false gap of about 1 eV. In later tests with our DFT code on ScAs and WSi₂, whose bands overlap by over 1 eV, it had the right signs, and missed their small coefficients by up to 7 μV/K. In our tests on 16 doped crystals with gaps under 1 eV in r²SCAN, it missed 66 measured coefficients by 20 μV/K in the median, and nine in ten by under 70. Those tests were with spin–orbit coupling."}, "notes": ["BoltzTraP2 interpolated the bands from 187 k-points that symmetry leaves distinct, and misses further points near the edges by about 3 meV.", "Each mass is that of one parabolic band with as many electrons and the same conductivity or Seebeck coefficient. Those are of the electrons alone, and count the undoped crystal's own among them.", "While one sign of carrier conducts, the coefficient depends on how the relaxation time changes with energy, and not on its length. The second set of values has scattering in proportion to the density of states, which in doped crystals missed measurements by more, nearly always falling short, and sometimes had the wrong sign.", "The highest power factor is sought among the dopings of 10¹⁷ to 10²¹ per cm³ that give the coefficient the carriers' own sign, and leave the Fermi level within 0.5 eV of the gap.", "Doping only moves the Fermi level in the static crystal's bands, which is crude at 10²¹ per cm³. Phonon drag and polarons are left out, and whether the crystal can be so doped or so heated isn't calculated.", "The remaining notes are on the crystal's structure and ground state.", "Ho is calculated as trivalent, with its 4f electrons held in the core, so their moment and levels are left out. Its PAW file is pslibrary's, regenerated with an added f projector that was set by agreement with VASP.", "In an intermetallic compound, boride, carbide or silicide of a transition metal, the gap in r²SCAN can be too wide as well as too narrow.", "With spin–orbit coupling a gap in r²SCAN is usually too narrow, so it needn't be nearer the real one than the gap without.", "The ground state's values with spin–orbit coupling are our DFT code's without it, plus the changes that VASP finds in r²SCAN, since our DFT code can't add it with our PAW files that hold 4f electrons in the core."], "caution": "Some of these results are doubtful; see the notes after them.", "structure": {"cell": {"a": 6.657}, "sites": [["Ho", "4a", 0, 0, 0], ["Au", "4c", 0.25, 0.25, 0.25], ["Sn", "4b", 0.5, 0.5, 0.5]], "relaxed_in": "r²SCAN", "starting_structure": "a measured one from the Crystallography Open Database"}, "values": {"net_doping_per_cm3": [1e+18, 1e+19, 1e+20, 1e+21], "seebeck_coefficient_microvolt_per_K": {"300 K": [-302, -315, -135, -30], "600 K": [-18, -127, -198, -60], "900 K": [-8, -38, -181, -87]}, "seebeck_coefficient_with_scattering_by_density_of_states_microvolt_per_K": {"300 K": [-240, -278, -108, -17], "600 K": [17, -81, -163, -36], "900 K": [16, -8, -137, -55]}, "conductivity_over_relaxation_time_1e18_per_ohm_m_s": {"300 K": [0.13, 0.84, 8.3, 73], "600 K": [1.8, 1.9, 8.2, 72], "900 K": [5.8, 5.8, 9.5, 71]}, "undoped_seebeck_coefficient_microvolt_per_K": {"300 K": 3, "600 K": -5, "900 K": -5}, "undoped_seebeck_coefficient_with_scattering_by_density_of_states_microvolt_per_K": {"300 K": 60, "600 K": 28, "900 K": 18}, "undoped_conductivity_over_relaxation_time_1e18_per_ohm_m_s": {"300 K": 0.095, "600 K": 1.8, "900 K": 5.8}, "undoped_carriers_of_each_sign_per_cm3": {"300 K": 5.5e+17, "600 K": 1.1e+19, "900 K": 3.6e+19}, "fermi_level_above_the_conduction_band_bottom_eV": {"300 K": [-0.09, -0.03, 0.05, 0.31], "600 K": [-0.11, -0.09, 0.02, 0.31], "900 K": [-0.11, -0.1, -0.02, 0.3]}, "conductivity_mass_in_electron_masses": {"300 K": [0.34, 0.34, 0.34, 0.39], "600 K": [0.35, 0.35, 0.35, 0.39], "900 K": [0.36, 0.36, 0.36, 0.4]}, "seebeck_mass_in_electron_masses": {"300 K": [1.2, 1.2, 1.1, 1.0], "600 K": [1.1, 1.1, 1.1, 1.0], "900 K": [1.1, 1.1, 1.1, 1.0]}, "highest_power_factor_over_relaxation_time_1e10_W_per_m_K2_s": {"300 K": 15, "600 K": 37, "900 K": 60}, "doping_at_that_power_factor_per_cm3": {"300 K": 9e+19, "600 K": 2e+20, "900 K": 5e+20}, "seebeck_coefficient_at_that_power_factor_microvolt_per_K": {"300 K": -146, "600 K": -141, "900 K": -131}, "gap_of_these_bands_eV": 0.21}, "ground_state": {"method": "r²SCAN", "program": "our DFT code", "energy_above_hull_meV_per_atom": 0, "magnetic_order_without_4f_moments": "none"}, "notes_on_the_results": {"notes": ["The bands are r²SCAN's, corrected by a fit to HSE06's own levels at 58 k-points. Near the edges the fit misses a point that is left out of it by about 1 meV, on average.", "The bands have a gap of 0.21 eV, against a gap of 0.13 eV in r²SCAN. The 4f electrons of Ho are held in the core. That leaves out their moments, which would scatter the carriers, and their levels, which may lie in the gap and trap them.", "Within 0.3 eV of their bottom, the conduction bands have minima at X (3 valleys). Valleys with a barrier of under 15 meV between them count as one.", "These bands leave out spin–orbit coupling, which our DFT code can't give with the PAW files that we made to hold 4f in the core. It would change the coefficient wherever it splits or moves a band's edge. In VASP's r²SCAN, the bands have an overlap of 0.05 eV with it, and a gap of 0.11 eV without.", "The undoped crystal's own electrons and holes change the coefficient by 10 μV/K or more up to 10¹⁸ per cm³ at 300 K, up to 10¹⁹ at 600 K and up to 10²⁰ at 900 K, and the second set's often at heavier doping and lower temperature too. Those values hang on the gap, and on giving electrons and holes the same relaxation time.", "The undoped values hang on the gap, and the coefficient above all on the assumption that electrons and holes have the same relaxation time. At 600 and 900 K the two sets disagree even in its sign, so the bands alone don't settle it."]}, "run_times": {"this_property": ["Our DFT code, r²SCAN single point with band energies, 5 runs (3 atoms, 6×6×6 k-mesh): from 5 s (bands at 40 k-points) to 9 s (bands at 91 k-points) on 4 vCPUs (AMD EPYC), summing to 35 s.", "Gaussian-process model of a hybrid's correction to the bands, 3 runs: 1 s each on 4 vCPUs (AMD EPYC), summing to 3 s.", "Our DFT code, HSE06 single point with band energies, 2 runs (3 atoms, 5×5×5 k-mesh, light settings): 74 s (bands at 20 k-points) and 4.3 min (bands at 28 k-points) on 16 vCPUs (AMD EPYC).", "BoltzTraP2, band interpolation and Boltzmann transport (3 atoms, 4 bands, 187 irreducible k-points): 14 s on 4 vCPUs (AMD EPYC).", "BoltzTraP2, band interpolation and search for valleys (3 atoms, 4 bands, 187 irreducible k-points): 15 s on 4 vCPUs (AMD EPYC).", "Together these used 93 vCPU-minutes."]}}